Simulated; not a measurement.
{"formula": "C20H26CoF8N4O10", "space_group": "P-1", "property": "refractive index and optical absorption", "method": {"name": "r²SCAN+rVV10 by independent particles, moved to HSE06's gap, without excitons, local fields, phonons or spin–orbit coupling", "program": "dft", "known_error": "We have no test on magnets, and in our tests on 54 other crystals with direct gaps over 1.2 eV, it missed the refractive index measured below the gap by 3% on average."}, "notes": ["The onsets share the error of HSE06's gap. In our tests on 44 magnetic insulators of 3d metals, HSE06 missed the measured gap, mostly an edge of absorption, by 0.7 eV on average, and was usually too wide.", "The remaining notes are on the crystal's structure and ground state.", "Without a U, the gap in r²SCAN+rVV10 of a compound with moments on an open d shell can be several times too narrow.", "r²SCAN+rVV10 can choose the wrong magnetic order, or give one to a crystal that really has none."], "caution": "Some of these results are doubtful; see the notes after them.", "structure": {"cell": {"a": 8.881, "b": 9.209, "c": 9.534, "alpha": 68.44, "beta": 88.07, "gamma": 66.04}, "sites": [["N", "2i", 0.4098, 0.4463, 0.3224], ["N", "2i", 0.4574, 0.2902, 0.5635], ["H", "2i", 0.1915, 0.6638, 0.3215], ["H", "2i", 0.253, 0.4611, 0.6335], ["H", "2i", 0.267, 1.0259, 0.9658], ["H", "2i", 0.2651, 0.8861, 0.9051], ["H", "2i", 0.311, 0.5775, 0.0938], ["H", "2i", 0.3332, 0.8814, 0.2751], ["H", "2i", 0.3795, 0.7977, 0.5906], ["H", "2i", 0.3804, 0.0194, 0.7004], ["H", "2i", 0.4347, 0.1124, 0.167], ["H", "2i", 0.4239, 0.0605, 0.3633], ["H", "2i", 0.5037, 0.3887, 0.1384], ["H", "2i", 0.4985, 0.418, 0.8601], ["H", "2i", 0.4763, 0.1921, 0.7974], ["Co", "1a", 0, 0, 0], ["C", "2i", 0.0029, 0.9234, 0.5713], ["C", "2i", 0.0135, 0.4954, 0.9209], ["C", "2i", 0.0687, 0.9244, 0.719], ["C", "2i", 0.0786, 0.3092, 0.925], ["C", "2i", 0.2874, 0.5385, 0.3882], ["C", "2i", 0.3174, 0.4395, 0.5402], ["C", "2i", 0.4327, 0.5028, 0.1621], ["C", "2i", 0.4646, 0.8539, 0.2892], ["C", "2i", 0.488, 0.011, 0.2799], ["C", "2i", 0.4887, 0.7032, 0.5698], ["O", "2i", 0.0322, 0.743, 0.0733], ["O", "2i", 0.0401, 0.9938, 0.2177], ["O", "2i", 0.2226, 0.85, 0.7543], ["O", "2i", 0.2313, 0.2325, 0.9283], ["O", "2i", 0.2531, 0.9175, 0.9949], ["F", "2i", 0.1021, 0.7768, 0.5512], ["F", "2i", 0.1344, 0.4009, 0.1718], ["F", "2i", 0.1225, 0.5639, 0.8633], ["F", "2i", 0.1528, 0.0699, 0.4236]], "relaxed_in": "r²SCAN+rVV10", "starting_structure": "a measured one from the Crystallography Open Database"}, "values": {"refractive_index_at_long_wavelengths": 1.51, "electronic_permittivity": 2.28, "refractive_index_at_589_nm": 1.52, "refractive_index_at_589_nm_by_polarisation": {"at 23° from b": 1.47, "at 33° from c": 1.52, "at 46° from a": 1.57}, "birefringence_at_long_wavelengths": 0.099, "birefringence_at_589_nm": 0.103, "abbe_number": 72, "onset_of_direct_absorption_at_1_per_μm_eV": 5.85, "onset_above_band_gap_eV": 1.06, "onset_of_direct_absorption_at_10_per_μm_eV": 8.08, "direct_absorption_at_589_nm_per_μm": 0, "efficiency_of_an_ideal_solar_cell_0.5_μm_thick_by_direct_absorption_percent": 0.0}, "ground_state": {"method": "r²SCAN+rVV10", "program": "dft", "energy_above_hull_meV_per_atom": 250, "magnetic_order": "ferromagnetic", "kind_of_order_is_decided_in_this_method": false}, "notes_on_the_results": {"notes": ["Every transition is moved up by 2.91 eV, which makes the least direct gap 4.81 eV, as in HSE06. That is also its band gap, to within 0.02 eV.", "The transition across r²SCAN+rVV10's least direct gap, at Γ, is forbidden or nearly so: its Kane energy 2|p|²/m is under 0.01 eV. No transition at that point up to 3.0 eV higher has a mean Kane energy of 1 eV.", "Direct absorption that is under 1 per μm, but can still matter in a thick piece, begins at the least direct gap of 4.81 eV.", "Some polarisation reaches 1 per μm at 5.83 eV, and at 6.68 eV all of them do, a spread of 0.86 eV. The first polarisation lies at 17° from c and the last at 41° from c, 44° apart. In between, the strongest absorption falls back to 0.43 per μm, at 6.44 eV.", "Up to 12 eV, the mean ε₂, smoothed by 0.1 eV, has peaks of 0.21 at 6.0 eV, 1.7 at 8.3 eV, 2.8 at 9.2 eV and 1.6 at 10.1 eV.", "The shift exceeds the gap that it corrects, so the strength of the absorption near the edge is uncertain. Where that absorption is strong, the index is uncertain too, even at long wavelengths. In a magnet one shift for all transitions is crude, and those within an ion's own shell, which colour many such crystals, are missing. Local fields would lower the index and the absorption most for light polarised perpendicular to its layers. In our tests on four layered semiconductors, that index less the one within the layers was 0.2 to 0.6 too high, so a large birefringence may be half the real one, and a small one many times too small or of the wrong sign.", "The remaining notes are on the crystal's structure and ground state.", "The magnetic order is undecided, since the lowest states are too close to rank with confidence. The spins lie 8.9 Å or more apart and hardly couple, so they would be paramagnetic at all but the lowest temperatures."]}, "run_times": {"this_property": ["HSE06 single point with band energies (69 atoms, 12 k-points, bands at 6 k-points, spin-polarised): 80 s on 32 vCPUs (AMD EPYC).", "r²SCAN+rVV10 single point with independent-particle optics (69 atoms, 64 k-points, 298 bands, k·p interpolation between the k-points, spin-polarised): 4.0 min on 16 vCPUs (AMD EPYC).", "r²SCAN+rVV10 single point with independent-particle optics (69 atoms, 64 k-points, 1 k-point for the optics, 94 empty bands, spin-polarised): 5.4 min on 16 vCPUs (AMD EPYC).", "Together these used 3.2 vCPU-hours."]}}